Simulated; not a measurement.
{"formula": "Th8Al4H11", "space_group": "P-42m", "property": "optical response and colour of a metal", "method": {"name": "r²SCAN", "program": "dft", "known_error": "In our tests on 21 metals, its reflectance near 633 nm missed the measured one by 4 percentage points in the median, but by 19 to 28 in copper, TiN and AuAl₂, and in an earlier test by 38 in VN."}, "notes": ["The spectrum is that of independent particles, without local fields or spin–orbit coupling. The free electrons' damping isn't calculated, but taken as 0.1 eV. The transitions between bands are smeared by 0.1 eV, and their lifetimes, which would smooth peaks and dips, are left out.", "A reflectance is a flat surface's at normal incidence, and the colour is that of its mirror reflection in daylight. They and ε are means over polarisations. The film is free-standing and has that mean ε, and the sunlight is AM1.5G. The sphere is far smaller than the wavelength, and a value for a range is a mean over photon energy.", "The lowest plasmon is taken as the first energy at which ε₁ rises through zero with an ε₂ under 2, or under 5 if that zero is sharp. The strongest peak of energy loss can lie far higher. Over 8 eV ε₁ often grazes zero, so the plasmon can be many eV wide, and another zero could have counted. Its energy hasn't been tested against measurement."], "structure": {"cell": {"a": 7.702, "c": 19.007}, "sites": [["Th", "4n", 0.1609, 0.1609, 0.416], ["Th", "4n", 0.1681, 0.1681, 0.0832], ["Th", "4n", 0.1634, 0.1634, 0.7513], ["Th", "4n", 0.3336, 0.3336, 0.5836], ["Th", "4n", 0.3369, 0.3369, 0.2526], ["Th", "4n", 0.3397, 0.3397, 0.9156], ["Al", "2e", 0.5, 0, 0], ["Al", "2f", 0.5, 0, 0.5], ["Al", "4m", 0, 0.5, 0.1681], ["Al", "4m", 0, 0.5, 0.3324], ["H", "1a", 0, 0, 0], ["H", "4n", 0.1293, 0.1293, 0.6339], ["H", "4n", 0.1284, 0.1284, 0.2909], ["H", "4n", 0.127, 0.127, 0.8783], ["H", "4n", 0.1289, 0.1289, 0.5337], ["H", "4n", 0.3715, 0.3715, 0.0337], ["H", "4n", 0.372, 0.372, 0.7907], ["H", "4n", 0.3683, 0.3683, 0.1349], ["H", "4n", 0.3717, 0.3717, 0.3792]], "relaxed_in": "r²SCAN", "starting_structure": "a measured one, of the deuterated compound, from the Crystallography Open Database"}, "values": {"unscreened_plasma_energy_of_free_electrons_eV": 1.38, "polarisation_of_plasmon_and_onset": "none, as they are those of the mean ε", "lowest_plasmon_eV": 14.75, "interband_onset_eV": null, "reflectance_percent": {"450 nm": 58, "550 nm": 60, "633 nm": 60, "650 nm": 61}, "permittivity_at_633_nm": {"ε1": -5.8, "ε2": 22}, "interband_ε2": {"0.5 eV": 75, "0.75 eV": 46, "1 eV": 41, "1.25 eV": 36, "1.5 eV": 30, "2 eV": 21, "3 eV": 8.1, "5 eV": 8.3}, "plasmonic_quality_−ε1/ε2_at_633_nm": 0.27, "colour_CIELAB": {"L*": 82, "a*": 0, "b*": 2, "C*": 2}, "sunlight_absorbed_by_an_opaque_piece_percent": 39, "daylight_through_a_10_nm_film_percent": 24, "width_of_hyperbolic_range_eV": 0.0, "absorption_of_a_small_sphere_in_water_um2_per_um3": {"400 to 700 nm": 20, "700 to 1350 nm": 4.5}, "mean_interband_ε2_from_800_to_2500_nm": 42}, "ground_state": {"method": "r²SCAN", "program": "dft", "energy_above_hull_meV_per_atom": 43, "magnetic_order": "none"}, "notes_on_the_results": {"notes": ["The mean ε₁ first rises through zero at 0.65 eV, but with an ε₂ of 53 that is too damped to count as a plasmon. The lowest zero that is sharp, or has little loss, is the plasmon at 14.75 eV.", "Up to 8 eV, the mean ε₂ of the transitions between bands has a local peak of 10 at 5.4 eV. It is already over 1 at 0.3 eV, the lowest energy that is looked at, so no onset is given. A clear window, in which it stays under 1 just above the plasmon, is looked for only where the plasmon lies under 5 eV.", "At 633 nm, depending on the polarisation, it reflects 61% across c and 58% along c, a contrast of 3 points.", "Between 0.5 and 5 eV, a small sphere of it in water absorbs with its most prominent peak at 3.34 eV, where its cross-section for each volume is 64 μm² per μm³ and ε is −2.9 + 5.4i for the polarisation that absorbs most. The sphere's plasmon needs ε₁ near −3.5 and a small ε₂.", "From 0.90 eV to 1.47 eV, ε₁ is negative for one polarisation and positive for another, and that is the widest of several such stretches. But to count as hyperbolic it has to be larger in size than ε₂ in both, and no such range is 0.05 eV wide. Within that stretch it comes nearest at 1.15 eV, where ε is 5.0 + 39i across c and −4.9 + 39i along c."]}, "run_times": {"this_property": ["r²SCAN single point with independent-particle optics (69 atoms, 64 k-points, 804 bands, k·p interpolation between the k-points): 8.1 min on 16 vCPUs (AMD EPYC)."]}}